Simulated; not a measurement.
{"formula": "Co2NiZn", "space_group": "P4mm", "property": "magnetocrystalline anisotropy and orbital moments", "method": {"name": "r²SCAN with spin–orbit coupling, in the projected form, by second variation, summed by tetrahedra", "program": "dft", "known_error": "On 20 ferromagnetic metals in our tests, given their measured structures and orders, it had the measured easy direction for 16 and the anisotropy constant within a factor of two for 10, but another order can reverse its sign. r²SCAN has no unique form for spins that can tilt. On 60 random magnets with small cells, in the DFT code but with smearing, older PAW data and coarser k-meshes, the spin–orbit part in its multicollinear form, which we trust less, differed from the projected form's by a median of 21%, and had the other sign for 6. In the projected form, second variation came within 10% of self-consistent runs for 56 of the 58 of those that had both."}, "notes": ["The anisotropy is for 0 K, and includes the dipolar energy. We haven't tested the orbital moments against measurements.", "The remaining notes are on the crystal's structure and ground state.", "r²SCAN puts the magnetic metals Cr, Fe and Co too low in energy beside many of their compounds, so one that has been made can seem unstable, most of all where that element is among its competing phases.", "r²SCAN can give a metal moments that are too large, or that the real one lacks, and can choose the wrong order."], "caution": "Some of these results are doubtful; see the notes after them.", "structure": {"cell": {"a": 2.543, "c": 6.976}, "sites": [["Co", "1a", 0, 0, 0], ["Co", "1b", 0.5, 0.5, 0.237], ["Ni", "1a", 0, 0, 0.4767], ["Zn", "1b", 0.5, 0.5, 0.7312]], "relaxed_in": "r²SCAN", "starting_structure": "a calculated one from the Alexandria database"}, "values": {"anisotropy_constant_MJ_per_m3": -0.66, "anisotropy_energy_meV_per_magnetic_atom": -0.062, "easy_plane_at_right_angles_to": "c", "direction_is_clear_of_the_k_point_error": true, "orbital_moments_μB": {"spins along c": {"Co1": 0.077, "Co2": 0.086, "Ni": 0.034}, "spins along a": {"Co1": 0.083, "Co2": 0.074, "Ni": 0.034}}}, "ground_state": {"method": "r²SCAN", "program": "dft", "energy_above_hull_meV_per_atom": 88, "magnetic_order": "antiferromagnetic"}, "notes_on_the_results": {"notes": ["In the calculated order, spins are parallel out to 3.60 Å, and opposed in all of the Co1–Ni pairs at 3.65 Å and in none at 4.19 Å. An element's sites are numbered as they come in the structure. The real crystal's pattern can be another.", "Spin–orbit coupling is added to the collinear state by second variation. In r²SCAN the spin moments within atomic spheres are Co1 ±1.83, Co2 ±2.02, Ni ±0.57 μB. The magnetic atoms are taken to be those of Co1, Co2 and Ni.", "The spins lie in the plane at right angles to c. Along c they cost 0.062 meV per magnetic atom more, so K = −0.66 MJ/m³, to within about 0.03 from the k-points and how they are summed.", "In meV per magnetic atom, the energy along a less that along c is made of +0.003 from spin–orbit coupling in second variation with smearing, −0.002 from removing the smearing and −0.064 from the dipolar fields between the atoms (without a sample's shape). Half the change in each element's spin–orbit energy is Co +0.043, Ni −0.043, Zn +0.003. That splits what two elements cause together equally between them, and would add up to the first part if second order were exact. The shares leave out what removing the smearing adds, so they are at best a rough guide to which element causes the anisotropy.", "Orbital moments are means over a site's atoms, projected on orthogonalised (Löwdin) atomic orbitals, in second variation, and positive where parallel to the atom's spin.", "The elements' parts nearly cancel, so second variation may be far off a self-consistent result.", "The dipolar part is summed over the spin density of the run without spin–orbit coupling. It leaves out each atom's field on itself, taking an atom to be all the points that lie nearest to it. With touching spheres as the atoms, it would be −0.063 meV per magnetic atom, in place of −0.064.", "In its projected form, r²SCAN sees the spin density only along the direction that is being tested, so a tilt of the spins away from that direction has no exchange field.", "The finest k-mesh has 5,400 points. The directions' energies are summed on it by tetrahedra, which have no smearing but converge more slowly with the k-mesh. The density, the spin and orbital moments and the elements' shares have a Gaussian smearing of 0.1 eV. The PAW data and the cutoff, of 561 eV, are the defaults of the DFT code."]}, "run_times": {"this_property": ["r²SCAN single point (8 atoms, 675 k-points, spin-polarised): 23 s on 4 vCPUs (Intel Xeon).", "NumPy and SciPy, dipolar sum over the spin density: 3 s on 4 vCPUs (Intel Xeon).", "r²SCAN single point with force-theorem magnetic anisotropy, continued from the converged state (8 atoms, 675 k-points, 5,400-point k-mesh for the non-self-consistent bands, spin-polarised): 5.5 min on 4 vCPUs (Intel Xeon).", "Together these used 24 vCPU-minutes."]}}